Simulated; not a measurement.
{"formula": "GaSe", "space_group": "P-6m2", "property": "point defect", "of": {"defect": "S on Se's site", "site": ["Se", "2g", 0, 0, 0.3523]}, "method": {"name": "HSE06 supercell at one k-point, with the atoms held where r²SCAN+rVV10 left them after a search in PBEsol, and corrected for its size", "program": "VASP 6.6.1, with our DFT code for the band gap and the permittivities, and pydefect 0.10.1 for the correction", "known_error": "This sort of defect wasn't checked systematically, but donors' levels deeper than 0.1 eV were 0.3 eV from measured ones on average, and anion vacancies' 0.5 eV."}, "notes": ["VASP then ran HSE06 on one of the defect's structures and on the perfect cell, with the atoms held. Those are the states that were stable in r²SCAN or might become so, and the hybrid hasn't tested any other charge. The valence-band top is the perfect cell's highest level, moved by r²SCAN's step from its k-point to the true top, and the gap of 1.8 eV is HSE06's by our DFT code.", "An electron that might trap itself beside it wasn't sought. Only the nearest neighbours are listed, so longer bonds may be left out.", "The remaining notes are on the crystal's structure and ground state.", "The gap in r²SCAN+rVV10 is typically 20 to 30% too narrow, by our tests."], "caution": "Some of these results are doubtful; see the notes after them.", "structure": {"cell": {"a": 3.755, "c": 16.06}, "sites": [["Ga", "2g", 0, 0, 0.0757], ["Ga", "2h", "1/3", "2/3", 0.4243], ["Se", "2g", 0, 0, 0.3523], ["Se", "2i", "2/3", "1/3", 0.1478]], "relaxed_in": "r²SCAN+rVV10", "starting_structure": "a measured one from the Crystallography Open Database"}, "values": {"host_band_gap_eV": 1.84, "stable_charges": [0], "transition_levels": []}, "ground_state": {"method": "r²SCAN+rVV10", "program": "our DFT code", "energy_above_hull_meV_per_atom": 0, "magnetic_order": "none"}, "notes_on_the_results": {"notes": ["Charges from +2 to −2 were calculated, in a supercell of 56 atoms whose images lie 9.9 Å apart. There, at one mean-value k-point, away from Γ, VASP relaxed 13 defect structures with PBEsol, and then, with r²SCAN+rVV10, the best at each charge that the defect held. A relaxation stops, often at its first step in the second functional, once it is predicted to gain under 4 meV more in the first or 8 meV in the second, and that gain is counted. One that runs out of steps may have up to 50 meV left. The size correction (after Kumagai and Oba) uses a static permittivity taken as 6.1 to 10.4 by axis. In our DFT code's perturbation theory with r²SCAN a polar vibration is too near zero in frequency to fix the permittivity, and that vibration is taken as real and very soft. Of two sites it is on the one that is lowest at a charge of 0, by 0.00 eV in PBEsol. Its other charges were started only there, and on another site its levels may differ.", "The defect is neutral at every Fermi level, with no level found in the gap. No positive state was found to be stable in the gap. No negative state was found to be stable in the gap.", "Counting from the valence-band top, the study from r²SCAN+rVV10's energies, in the same gap, has no level in the gap.", "At a charge of 0, it has 3 Ga at 2.36 Å, where Se had 3 Ga at 2.46 Å."]}, "run_times": {"this_property": ["Our DFT code, r²SCAN single point, 2 runs (8 atoms): 8 s (72 k-points) and 13 s (300 k-points) on 4 vCPUs (AMD EPYC).", "Our DFT code, r²SCAN single point with band energies, 3 runs (8 atoms): from 9 s (128 k-points, bands at 4 k-points) to 17 s (72 k-points, bands at 56 k-points) on 4 vCPUs (AMD EPYC), summing to 36 s.", "Our DFT code, HSE06 single point with band energies (8 atoms, 98 k-points, bands at 3 k-points): 63 s on 16 vCPUs (AMD EPYC).", "Our DFT code, r²SCAN DFPT Γ-point phonons, permittivity and Born charges with their ground state (8 atoms, 128 k-points, 432-point k-mesh for the density and further k-points of its own for the field's response): 59 s on 16 vCPUs (AMD EPYC).", "pydefect, finite-size charge corrections, 11 runs: 2 s each on 4 vCPUs (Intel Xeon), summing to 22 s.", "Its runs, timed or not, include those on the perfect crystal, and the semilocal search for the defect's structures."]}}